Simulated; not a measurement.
{"material": "amorphous Si₉₅Zr₅ oxide", "nominal_atomic_percent": {"O": 66.67, "Si": 31.67, "Zr": 1.67}, "how_its_cells_were_made": "The learned potential PET-MAD-S 1.6 cooled 6 melts of about 99 atoms (starting temperature 4400 to 4500 K) at 96 to 99 K/ps, with its pressure corrected to DFT's, to 45% of their starting temperature, and then to 300 K in a few ps. VASP, in r²SCAN+rVV10 without spin, then relaxed each glass's atoms and volume at 0 K. Springs kept the hot anions from pairing. So fast a quench leaves more disorder than a real glass has, and the composition may really crystallise or unmix.", "cell": "Number 1 of 6. One cell's values scatter about the glass's.", "atoms_in_the_cell": {"O": 66, "Si": 31, "Zr": 2}, "structure": {"method": "A learned potential's quench, last relaxed in r²SCAN+rVV10 by our DFT code.", "cubic_cell_side_angstrom": 11.256, "positions_angstrom": {"O": [[8.88, 1.96, 5.19], [2.04, 4.3, 5.36], [4.61, 1.92, 6.61], [11.03, 3.33, 4.51], [4.01, 7.01, 1.22], [8.89, 4.57, 5.45], [2.17, 9.86, 5.38], [2.07, 8.88, 0.29], [8.37, 10.69, 1.81], [3.39, 5.92, 3.64], [6.51, 6.78, 5.23], [4.19, 7.15, 6.67], [10.68, 0.03, 5.95], [4.48, 3.88, 4.83], [3.72, 10.88, 2.14], [7.28, 8.63, 3.37], [0.64, 1.74, 10.42], [8.74, 10.58, 4.28], [11.03, 8.04, 10.42], [8.4, 6.23, 3.23], [11.2, 4.98, 6.59], [2.47, 2.79, 0.55], [1.67, 7.35, 5.79], [9.65, 0.27, 10.92], [4.75, 3.51, 8.92], [6.75, 0.41, 6.4], [7.54, 4.53, 1.16], [6.22, 11.12, 3.1], [9.1, 6.7, 6.93], [10.58, 0.8, 8.38], [10.05, 5.49, 1.34], [2.51, 8.82, 7.77], [9.04, 6.36, 10.38], [0.16, 5.42, 10.1], [9.29, 4.26, 8.05], [4.75, 2.01, 1.96], [8.94, 8.49, 8.83], [4.37, 4.47, 1.04], [6.76, 7.96, 7.44], [4.26, 10.58, 6.91], [2.75, 3.49, 2.93], [7.15, 4.26, 9.47], [10.93, 9.81, 1.1], [8.96, 3.62, 3.0], [0.66, 2.36, 6.71], [5.53, 0.82, 8.72], [9.53, 3.71, 10.83], [5.95, 6.32, 2.8], [6.44, 2.35, 4.7], [4.17, 1.14, 4.25], [8.83, 9.3, 6.44], [5.14, 5.85, 10.17], [2.59, 5.81, 10.75], [8.73, 8.92, 0.05], [3.32, 1.54, 9.78], [10.9, 8.94, 4.94], [1.53, 8.48, 3.27], [0.6, 10.45, 9.99], [7.31, 2.86, 7.12], [4.33, 8.33, 3.3], [5.91, 5.51, 7.58], [1.71, 0.11, 7.41], [2.1, 6.2, 8.21], [8.26, 2.04, 9.43], [1.95, 3.74, 9.31], [5.83, 2.22, 10.88]], "Si": [[0.28, 0.82, 7.08], [3.11, 4.43, 4.18], [5.8, 6.87, 6.69], [10.94, 0.53, 9.93], [2.68, 10.19, 6.89], [4.45, 6.82, 2.82], [4.77, 0.61, 2.84], [8.71, 5.02, 2.16], [9.42, 7.91, 10.24], [9.6, 5.19, 6.76], [7.6, 10.22, 3.18], [3.62, 3.13, 1.61], [8.39, 8.09, 7.39], [9.8, 10.04, 5.39], [2.07, 2.45, 10.29], [4.87, 2.01, 9.6], [9.41, 3.34, 4.51], [5.67, 4.83, 9.02], [8.1, 3.27, 8.45], [4.87, 2.35, 5.08], [1.24, 8.62, 4.84], [5.29, 0.54, 7.17], [1.66, 5.32, 9.53], [10.06, 5.21, 10.97], [0.63, 3.71, 5.83], [7.41, 1.83, 5.88], [7.08, 7.04, 3.71], [0.6, 9.26, 11.09], [9.41, 10.24, 0.68], [4.05, 5.77, 0.13], [2.62, 7.32, 7.13]], "Zr": [[7.7, 2.92, 11.2], [2.94, 9.09, 2.06]]}}, "density": {"method": "The volume that VASP's r²SCAN+rVV10 gave after the learned potential's quench.", "known_error": "It was 4% from the measured density (root mean square) in 45 oxide glasses and dense films.", "g_per_cm3": 2.46}, "thermal_conductivity": {"method": "Calculated by the harmonic theory of Allen and Feldman, in r²SCAN+rVV10 without spin, by our plane-wave PAW DFT code. That relaxed the cell's atoms again at its volume, to 0.003 eV/Å, and found its force constants by perturbation theory, at 500 eV and Γ. They were interpolated to 4×4×4 wavevectors, with the long-ranged forces of the Born charges. A mode's diffusivity sums its couplings to the others by the heat flux, and we gave that sum's delta function a Gaussian's standard deviation of 1.5 meV, which is four spacings of the lower half of the modes. The modes have Bose–Einstein statistics, and the structure is frozen at every temperature. Anharmonicity, the long free paths of sound waves, any electrons' heat and a film's interfaces are left out.", "known_error": "It usually reads low, and it failed its check on films. For about 55 bulk oxide glasses at room temperature, it gave a median 0.8 of the measured value, and 0.65 to 1.1 for eight in ten. About a quarter of those were measured as diffusivities, which we multiplied by our own heat capacities. For 19 oxide and nitride films the median was 0.8 too, but that range was 0.5 to 1.6, and it predicted the changes between one laboratory's films no better than assuming none. In–Zn and In–Ga–Zn oxides read 0.45 to 0.75, and no oxide of Hf or Zr could be checked. Other temperatures are nearly unchecked, and the cold values can be much lower still, as Si₃N₄'s was at 100 K.", "at_300_k_w_per_m_k": 0.862, "along_x_y_and_z_at_300_k_w_per_m_k": [0.894, 0.789, 0.904], "by_temperature_w_per_m_k": {"100 K": 0.432, "150 K": 0.597, "200 K": 0.713, "250 K": 0.797, "300 K": 0.862, "400 K": 0.953, "500 K": 1.01, "600 K": 1.05}}, "dielectric_response": {"method": "Perturbation theory in r²SCAN+rVV10 by our DFT code, on a shifted 2×2×2 mesh, with the ions' part from the harmonic modes at Γ. One soft mode can dominate that part in a cell.", "known_error": "These weren't themselves checked against measurements. In 356 oxide cells both constants were a median 2% above those of a method in VASP, whose static constant erred by about 25% against measured oxides. That one was 1.6 to 1.8 times too high for five of nine films with much La or Zr, and only 0.4 to 0.6 of the four highest measured constants, those of Nb₂O₅, SrTa₂O₆, LaLuO₃ and a bismuth borate.", "electronic_dielectric_constant": 2.3, "static_dielectric_constant": 4.38, "mean_born_charges_e": {"O": -1.65, "Si": 3.24, "Zr": 4.17}}, "run_times": ["r²SCAN+rVV10 relaxation, perturbation theory with a field and Allen–Feldman sums in our DFT code (99 atoms): 386 s on 16 vCPUs (AMD EPYC)."]}